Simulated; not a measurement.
{"formula": "Sr2Ta2O7", "space_group": "C2/m", "property": "relaxed structure and formation energy", "method": {"name": "r²SCAN", "program": "dft", "known_error": "On oxides and halides in our tests, it missed measured formation enthalpies by 0.07 eV per atom and volumes by 1% on average. Its competing phases and elements may have used any of our builds. Put on one zero, their energies agreed within 0.13 meV per atom in nine of ten, but about one magnetic run in fifty ended in another state."}, "notes": ["A learned potential took the relaxation's first steps, and DFT finished it. No distortion of lower symmetry was looked for, except any that an order of spins or orbitals brings, so the crystal may be unstable against one.", "The values with spin–orbit coupling rest on a further run, with no atom moved. All the others leave it out.", "The hull is built from a list of measured and predicted phases of these elements, in the same method. Most of those were relaxed by a learned potential and then loosely by DFT, which in a few left the potential's cell as it was.", "In our tests the cohesive energies of 22 transition metals missed by 0.4 eV per atom on average, and a compound carries its elements' errors in proportion.", "A label such as O1 counts that element's sites, in the structure's order.", "The formation energy is relative to fcc Sr (ferromagnetic in r²SCAN, unlike the real metal; the moments lower that metal by about 8 meV per Sr atom), bcc Ta and O₂ molecules.", "In a wide-gap oxide of Ti, V, Nb, Ta, Mo or W, the gap in r²SCAN is typically 0 to 15% below the measured edge of absorption, by our tests."], "structure": {"cell": {"a": 6.824, "b": 10.348, "c": 5.676, "beta": 101.97}, "sites": [["Sr", "4g", 0, 0.3138, 0], ["Ta", "4i", 0.2509, 0, 0.3928], ["O", "2c", 0, 0, 0.5], ["O", "4i", 0.4347, 0, 0.6979], ["O", "8j", 0.2231, 0.1491, 0.213]], "relaxed_in": "r²SCAN", "before_relaxation": {"source": "a calculated one from the Alexandria database", "space_group": "C2/m", "cell": {"a": 6.884, "b": 10.423, "c": 5.734, "beta": 101.68}, "sites": [["Sr", "4g", 0, 0.3133, 0], ["Ta", "4i", 0.2514, 0, 0.3932], ["O", "2c", 0, 0, 0.5], ["O", "4i", 0.434, 0, 0.6979], ["O", "8j", 0.2235, 0.1494, 0.2131]]}}, "values": {"formation_energy_eV_per_atom": -3.221, "energy_above_hull_meV_per_atom": 109, "cohesive_energy_eV_per_atom": 6.8, "band_gap_eV": 5.09, "gap_is_direct": false, "least_direct_gap_eV": 5.24, "density_g_per_cm3": 5.5, "volume_Å3_per_atom": 17.82, "magnetic_order": "none", "formation_energy_with_spin_orbit_eV_per_atom": -3.219, "band_gap_with_spin_orbit_eV": 5.03, "least_direct_gap_with_spin_orbit_eV": 5.18, "dimensions_of_bonding": 3, "is_polar": false, "nearest_neighbours_Å": {"Ta–O": 1.84, "Sr–O": 2.43}, "neighbours": {"Sr": "6 O (2 at 2.43, 2 at 2.48 and 2 at 2.56 Å)", "Ta": "5 O (4 at 1.84 to 1.93 and 1 at 2.31 Å) [distorted TaO₅ trigonal bipyramid]", "O1": "2 Ta at 1.93 Å (180° apart)", "O2": "2 Ta at 1.92 and 2.31 Å (105° apart) and 2 Sr at 2.56 Å", "O3": "1 Ta at 1.84 Å and 2 Sr at 2.43 and 2.48 Å"}, "shortest_distances_of_other_pairs_Å": {"Ta–Ta": 3.36, "Sr–Ta": 3.63, "Sr–Sr": 3.66}, "lowest_mixture_of_other_formulas": [{"formula": "Sr5Ta4O15", "space_group": "P-3c1", "share_of_atoms": 0.727, "formation_energy_eV_per_atom": -3.329, "structure_is_from": "the Materials Project"}, {"formula": "SrTa2O6", "space_group": "Pnma", "share_of_atoms": 0.273, "formation_energy_eV_per_atom": -3.296, "structure_is_from": "the Materials Project"}], "energy_above_that_mixture_meV_per_atom": 98}, "measured": ["Measured on Sr2Ta2O7 (Cmcm): band gap 4.6 eV (powder).", "Measured on Sr2Ta2O7 (Cmcm): band gap 4.5 eV.", "Measured on Sr2Ta2O7 (Cmcm): band gap 4.6 eV.", "Measured on Sr2Ta2O7 (Cmc21): volume 13.84 Å³/atom (diffraction)."], "notes_on_the_results": {"notes": ["Through its 6 O, Sr shares edges with 3 Sr and 2 Ta, and corners with 4 Ta. Through its 5 O, Ta shares edges with 2 Sr and 1 Ta, and corners with 4 Sr and 1 Ta (Ta–O–Ta 180°).", "The crystal lies 109 meV per atom above another structure of this formula, one from the Materials Project in space group Cmc2_1. That structure has a formation energy of −3.331 eV per atom and 14.0 Å³ per atom, and is listed with 22 atoms in its primitive cell. On its own mesh of k-points, that structure's gap is 3.5 eV in r²SCAN. The Materials Project or the COD lists a sample in that space group.", "No moments survive from a start with parallel spins.", "The band gap is indirect, from the zone-boundary point k = (0, 1, 0.5) to a point near k = (0.46, 0.04, −0.53). The least direct gap lies at the zone-boundary point k = (0.5, 0.5, −0.5). Here k is in the reciprocal axes of the conventional cell."]}, "run_times": {"relaxation_and_ground_state": ["The learned potential PET-MAD, first guess at the structure, which DFT may not use (11 atoms): 10 s on 4 vCPUs (Intel Xeon).", "r²SCAN single point, 3 runs (11 atoms): from 8 s (30 k-points) to 17 s (216 k-points) on 4 vCPUs (AMD EPYC), summing to 36 s.", "r²SCAN relaxation (11 atoms, 48 k-points, 6 steps): 16 s on 4 vCPUs (AMD EPYC).", "r²SCAN single point with band energies, 3 runs (11 atoms, 48 k-points): from 8 s (bands at 15 k-points) to 17 s (bands at 90 k-points) on 4 vCPUs (AMD EPYC), summing to 37 s.", "r²SCAN+SOC single point with band energies (11 atoms, 30 k-points, bands at 11 k-points): 8 s on 16 vCPUs (AMD EPYC).", "Together these used 8.7 vCPU-minutes."]}}